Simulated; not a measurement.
{"material": "amorphous SiO₂/largely crystalline HfO₂ with an oxide layer of 75% Lu and 25% Ho", "family": "dipole layers between amorphous silica and largely crystalline hafnia", "design": {"dopant": "Ho", "codopant": "Lu", "share": 75}, "added_cations_1e14_per_cm2": {"Ho": 1.81, "Lu": 5.44}, "method": "Learned potentials made this structure. NEP89 quenched the two films, and PET-MAD relaxed them, and then, with every mass set to 25 u, melted the middle of the stack at 5000 K, held it at 3200 K for 4.5 ps, cooled it to 1400 K in 9 ps and then to 100 K, and relaxed it. r²SCAN in our DFT code at 500 eV (PAW, Γ point, dipole correction) then relaxed it for up to 12 steps, towards 0.12 eV/Å. Atoms tagged 0 stayed where the potentials put them, and those tagged 2 moved as one body. The undoped stacks' and crystalline oxides' values were calculated beforehand in our DFT code, with the same PAW files. A threshold shift is the vacuum step of a blank, which is the same stack with a layer of HfO₂, less this stack's. The learned potential is poor for open 4f shells, so it melted Y in place of Ho, and only the DFT relaxation tells the two apart. There Ho is trivalent, with its 4f electrons held in the core, so their levels are left out of the gap.", "check_against_measurements": "This method missed its check: for six elements, differences between mean shifts were 0.32 V off, where 0.25 was allowed and predicting no change gives 0.44. That supports a large change's direction, and not its size. The other quantities are unchecked. No measured shift was compared for Ho. No measured shift was compared for Lu.", "limits": "There is no silicon channel, gate metal or fixed charge, and the layer was put at the interface by hand. The potentials have no explicit long-range electrostatics. PET-MAD's energies favour large dipoles more than r²SCAN's do, so it probably exaggerates differences between layers. The slab's free faces can set its gap. The melt's height is fixed by an assumed volume for each oxide, which the added thickness mostly repeats.", "note": "This is one small glass. Its step scatters from glass to glass by 0.6 to 1.2 V, depending on the layer, so only the mean of many is a prediction. A state's shares are as our DFT code divides it among the atoms, and another division would give other shares.", "caution": "Some of these results are doubtful; see the notes after them.", "zero_of_the_shifts": "The blank only adds HfO₂ to HfO₂, which should shift nothing, yet its vacuum step lies 0.26 ± 0.05 V from that of the stack with no layer, for an unknown cause. So the zero of these shifts is unsure by about that much, and those from the blank were mostly more negative than the measured ones. This layer's mean shift is negative from the blank and positive from the stack with no layer, so the calculation doesn't show which way it moves a threshold.", "threshold_shift_of_all_cells_V": {"mean": -0.136, "standard_error": 0.077, "cells": 128, "mean_from_the_stack_with_no_layer": 0.129}, "r2SCAN": {"vacuum_step_hafnia_less_silica_eV": -0.872, "slab_gap_eV": 4.478, "highest_filled_state_shares": {"Si": 0.0, "O": 0.89, "Hf": 0.03, "Lu": 0.07, "Ho": 0.01}, "lowest_empty_state_shares": {"Si": 0.0, "O": 0.44, "Hf": 0.55, "Lu": 0.01, "Ho": 0.0}, "threshold_shift_V": -0.668, "largest_force_left_eV_per_angstrom": 0.108, "dopants": {"Ho": {"effective_coordination_number": 4.66, "oxygen_bond_angstrom": 2.207, "share_of_its_oxygens_on_Si": 0.5, "share_of_its_oxygens_on_Hf": 0.3}, "Lu": {"effective_coordination_number": 4.82, "oxygen_bond_angstrom": 2.186, "share_of_its_oxygens_on_Si": 0.38, "share_of_its_oxygens_on_Hf": 0.48}}, "Si_O_Si_bridges": 44, "oxygens_on_one_Si": 8, "O_O_bonds": 0}, "structure_from_the_learned_potentials": {"cell_angstrom": [10.5, 10.5, 30.0], "elements": "Si O Si O O O O Si Si Si O Si Si O O O O O Si O O O Si Si O O Si O O Si Si O Si O O O O O Si O O Si O O O O O Si Si O O O O Si Si O O O O O O Si Si O O O O Si O Si O O O Hf Hf O Hf Hf O Hf Hf O O O O O O O O O Hf Hf Hf O O O O O O O Hf Hf Hf Hf O O O O Hf O O O Hf O O Hf O O O O O Hf O O O O O Hf O O O O Hf O Hf Hf Hf Hf O O O O O Hf O O O O Lu O Lu Ho O Lu O Lu O O O Lu Lu Ho O O", "tags": "11111001000011011001110101010110000100111000010100101100000111001011101122211121121121111122211112121112121211111212221211212212111211111211122111111111111111111111", "positions_angstrom": [[6.41, 6.938, 10.014], [7.965, 9.349, 12.967], [1.831, 4.247, 11.008], [5.578, 2.712, 15.528], [7.292, 0.561, 10.197], [4.228, 0.771, 6.384], [3.615, 0.023, 8.739], [0.222, 6.758, 10.493], [8.544, 1.323, 6.5], [1.654, 8.799, 7.005], [7.317, 7.693, 6.482], [6.32, 3.353, 6.537], [6.274, 6.254, 12.855], [7.615, 3.327, 10.057], [10.498, 6.438, 8.926], [6.57, 5.925, 11.282], [9.246, 6.936, 11.287], [3.289, 8.769, 6.836], [4.272, 9.977, 7.354], [6.824, 8.403, 10.641], [5.765, 7.809, 12.944], [5.453, 5.154, 13.585], [1.027, 1.058, 6.216], [6.071, 3.17, 9.532], [3.034, 5.487, 8.401], [5.347, 2.156, 10.605], [7.544, 6.204, 7.124], [1.104, 7.922, 11.115], [8.376, 9.32, 8.365], [9.105, 5.876, 12.515], [8.465, 2.99, 11.39], [3.107, 3.1, 7.511], [0.102, 6.146, 7.346], [7.594, 2.522, 5.952], [7.888, 10.376, 6.085], [9.826, 2.15, 11.26], [9.104, 5.886, 6.817], [1.35, 9.315, 8.546], [6.363, 1.16, 11.362], [9.743, 10.333, 10.284], [3.221, 5.135, 10.986], [2.081, 4.222, 8.046], [1.308, 1.248, 7.821], [0.946, 4.78, 7.038], [2.177, 1.953, 5.438], [0.638, 5.339, 11.172], [8.712, 1.345, 8.145], [6.572, 8.974, 12.158], [7.343, 9.203, 7.085], [6.665, 4.953, 6.544], [7.358, 2.11, 12.35], [1.139, 9.95, 5.958], [5.75, 10.398, 12.151], [4.034, 5.565, 9.66], [8.544, 0.18, 9.269], [5.803, 9.532, 7.476], [6.145, 2.661, 8.015], [0.892, 7.412, 6.696], [7.179, 6.339, 8.703], [8.818, 4.37, 12.072], [1.579, 3.655, 9.494], [0.2, 0.741, 11.254], [2.012, 0.276, 8.933], [4.918, 3.121, 5.7], [1.773, 3.262, 12.248], [10.025, 1.533, 5.856], [1.612, 0.781, 10.42], [8.163, 9.828, 14.551], [5.224, 4.501, 9.463], [3.613, 2.255, 6.21], [4.804, 6.995, 9.697], [9.352, 8.862, 15.178], [1.977, 9.606, 22.714], [8.983, 7.934, 23.844], [0.244, 5.498, 22.235], [1.843, 1.771, 19.528], [8.993, 2.621, 21.646], [9.013, 2.698, 17.857], [8.993, 4.508, 22.741], [3.82, 5.466, 18.315], [5.498, 7.893, 20.141], [7.234, 6.689, 23.972], [3.865, 6.221, 16.469], [7.244, 1.047, 21.427], [5.481, 1.542, 23.418], [8.847, 0.815, 14.717], [7.236, 8.933, 20.532], [5.556, 6.873, 18.467], [0.19, 8.903, 20.415], [5.468, 1.745, 19.641], [3.724, 0.206, 23.251], [7.225, 0.206, 23.262], [5.481, 7.942, 23.837], [3.728, 8.85, 20.471], [3.739, 3.573, 21.182], [7.253, 1.494, 17.668], [8.919, 7.029, 18.443], [3.736, 9.128, 24.554], [7.38, 6.54, 16.508], [8.984, 1.538, 23.434], [0.246, 0.244, 19.419], [1.948, 2.587, 17.577], [3.741, 0.226, 19.458], [3.744, 5.501, 22.234], [3.701, 6.249, 20.269], [1.983, 1.542, 23.416], [0.272, 6.29, 20.3], [1.972, 7.035, 22.037], [7.232, 5.554, 18.29], [3.664, 1.017, 21.385], [3.626, 3.665, 17.084], [5.521, 9.758, 18.918], [1.98, 2.598, 21.582], [5.494, 4.515, 22.731], [9.31, 3.642, 14.519], [0.223, 0.204, 23.261], [5.474, 7.034, 22.031], [3.733, 6.687, 23.974], [8.94, 4.424, 18.93], [0.229, 9.124, 24.562], [3.699, 1.227, 17.662], [7.172, 0.348, 19.49], [7.223, 9.127, 24.562], [2.016, 4.405, 18.752], [1.993, 4.512, 22.732], [0.234, 6.683, 23.981], [7.239, 3.571, 21.216], [7.249, 5.498, 22.234], [0.235, 3.581, 21.206], [0.065, 6.196, 16.551], [0.196, 3.633, 17.24], [5.482, 9.607, 22.702], [5.345, 2.44, 17.513], [8.829, 9.725, 18.718], [0.269, 5.424, 18.416], [8.944, 7.908, 20.196], [5.486, 2.614, 21.605], [1.98, 7.938, 23.842], [5.618, 4.279, 18.433], [9.03, 1.727, 19.67], [0.252, 1.001, 21.407], [8.986, 7.031, 22.036], [8.977, 9.602, 22.716], [1.978, 7.864, 20.063], [7.842, 3.899, 16.651], [1.514, 8.859, 14.879], [1.638, 2.116, 15.44], [0.129, 1.043, 17.461], [8.911, 5.534, 15.43], [0.371, 0.135, 12.746], [8.039, 8.494, 16.959], [0.35, 8.415, 13.081], [1.982, 9.738, 18.926], [0.904, 3.665, 14.113], [10.242, 6.175, 13.623], [0.522, 0.303, 15.321], [2.135, 5.221, 14.709], [7.81, 6.264, 13.481], [6.925, 9.651, 15.528], [7.56, 2.533, 14.778], [1.934, 7.005, 15.949], [4.124, 4.528, 15.098], [7.247, 6.262, 20.314], [1.979, 6.945, 18.256]]}, "structure_after_r2SCAN": {"cell_angstrom": [10.5, 10.5, 30.0], "elements": "Si O Si O O O O Si Si Si O Si Si O O O O O Si O O O Si Si O O Si O O Si Si O Si O O O O O Si O O Si O O O O O Si Si O O O O Si Si O O O O O O Si Si O O O O Si O Si O O O Hf Hf O Hf Hf O Hf Hf O O O O O O O O O Hf Hf Hf O O O O O O O Hf Hf Hf Hf O O O O Hf O O O Hf O O Hf O O O O O Hf O O O O O Hf O O O O Hf O Hf Hf Hf Hf O O O O O Hf O O O O Lu O Lu Ho O Lu O Lu O O O Lu Lu Ho O O", "tags": "11111001000011011001110101010110000100111000010100101100000111001011101122211121121121111122211112121112121211111212221211212212111211111211122111111111111111111111", "positions_angstrom": [[6.387, 6.937, 9.998], [7.933, 9.314, 12.922], [1.828, 4.24, 10.992], [5.488, 2.587, 15.401], [7.261, 0.542, 10.156], [4.228, 0.771, 6.384], [3.615, 0.023, 8.739], [0.255, 6.768, 10.48], [8.544, 1.323, 6.5], [1.654, 8.799, 7.005], [7.317, 7.693, 6.482], [6.32, 3.353, 6.537], [6.251, 6.233, 12.83], [7.604, 3.325, 10.014], [10.498, 6.438, 8.926], [6.536, 5.914, 11.254], [9.274, 6.988, 11.255], [3.289, 8.769, 6.836], [4.272, 9.977, 7.354], [6.795, 8.399, 10.62], [5.715, 7.783, 12.914], [5.476, 5.098, 13.565], [1.027, 1.058, 6.216], [6.055, 3.176, 9.525], [3.034, 5.487, 8.401], [5.327, 2.158, 10.588], [7.544, 6.204, 7.124], [1.144, 7.924, 11.102], [8.376, 9.32, 8.365], [9.098, 5.906, 12.458], [8.456, 3.013, 11.349], [3.107, 3.1, 7.511], [0.102, 6.146, 7.346], [7.594, 2.522, 5.952], [7.888, 10.376, 6.085], [9.819, 2.173, 11.237], [9.104, 5.886, 6.817], [1.35, 9.315, 8.546], [6.344, 1.146, 11.321], [9.733, 10.342, 10.293], [3.224, 5.12, 10.981], [2.081, 4.222, 8.046], [1.308, 1.248, 7.821], [0.946, 4.78, 7.038], [2.177, 1.953, 5.438], [0.653, 5.346, 11.164], [8.712, 1.345, 8.145], [6.524, 8.956, 12.134], [7.343, 9.203, 7.085], [6.665, 4.953, 6.544], [7.35, 2.111, 12.287], [1.139, 9.95, 5.958], [5.726, 10.396, 12.125], [4.029, 5.568, 9.658], [8.544, 0.18, 9.269], [5.803, 9.532, 7.476], [6.145, 2.661, 8.015], [0.892, 7.412, 6.696], [7.179, 6.339, 8.703], [8.799, 4.43, 11.945], [1.567, 3.656, 9.48], [0.191, 0.764, 11.247], [2.012, 0.276, 8.933], [4.918, 3.121, 5.7], [1.769, 3.197, 12.181], [10.025, 1.533, 5.856], [1.602, 0.785, 10.416], [8.072, 9.769, 14.519], [5.216, 4.508, 9.439], [3.613, 2.255, 6.21], [4.783, 7.002, 9.681], [9.257, 8.818, 15.161], [1.873, 9.405, 22.573], [8.879, 7.733, 23.703], [0.14, 5.297, 22.095], [1.752, 1.581, 19.406], [8.888, 2.43, 21.518], [8.932, 2.528, 17.738], [8.889, 4.307, 22.601], [3.74, 5.289, 18.174], [5.403, 7.704, 20.008], [7.13, 6.488, 23.831], [3.806, 6.046, 16.329], [7.132, 0.86, 21.291], [5.378, 1.341, 23.278], [8.739, 0.755, 14.696], [7.135, 8.753, 20.403], [5.481, 6.694, 18.328], [0.084, 8.712, 20.286], [5.352, 1.557, 19.501], [3.62, 0.006, 23.11], [7.122, 0.005, 23.122], [5.377, 7.742, 23.697], [3.632, 8.663, 20.326], [3.635, 3.379, 21.048], [7.158, 1.35, 17.55], [8.81, 6.857, 18.296], [3.632, 8.928, 24.413], [7.287, 6.389, 16.361], [8.88, 1.337, 23.294], [0.139, 0.053, 19.307], [1.875, 2.42, 17.468], [3.637, 0.035, 19.32], [3.64, 5.3, 22.094], [3.618, 6.059, 20.13], [1.879, 1.341, 23.276], [0.178, 6.102, 20.157], [1.868, 6.834, 21.897], [7.154, 5.367, 18.144], [3.564, 0.818, 21.247], [3.542, 3.499, 16.954], [5.432, 9.572, 18.772], [1.878, 2.402, 21.454], [5.39, 4.314, 22.59], [9.243, 3.581, 14.334], [0.119, 0.003, 23.12], [5.37, 6.834, 21.891], [3.63, 6.486, 23.834], [8.861, 4.241, 18.809], [0.125, 8.923, 24.422], [3.594, 1.043, 17.524], [7.066, 0.179, 19.365], [7.119, 8.926, 24.422], [1.933, 4.218, 18.627], [1.889, 4.311, 22.592], [0.13, 6.482, 23.84], [7.132, 3.378, 21.08], [7.145, 5.298, 22.093], [0.133, 3.387, 21.072], [0.016, 6.047, 16.439], [0.11, 3.46, 17.101], [5.379, 9.406, 22.561], [5.24, 2.26, 17.381], [8.725, 9.553, 18.598], [0.197, 5.239, 18.28], [8.839, 7.714, 20.064], [5.38, 2.418, 21.479], [1.876, 7.737, 23.702], [5.542, 4.096, 18.285], [8.932, 1.55, 19.544], [0.146, 0.807, 21.273], [8.883, 6.83, 21.895], [8.873, 9.401, 22.576], [1.878, 7.676, 19.927], [7.794, 3.77, 16.519], [1.416, 8.729, 14.767], [1.571, 1.942, 15.356], [0.033, 0.881, 17.362], [8.868, 5.442, 15.318], [0.326, 0.148, 12.74], [7.837, 8.355, 16.881], [0.251, 8.413, 12.988], [1.873, 9.55, 18.803], [0.853, 3.482, 14.049], [10.214, 6.218, 13.58], [0.432, 0.148, 15.271], [2.083, 5.041, 14.59], [7.795, 6.276, 13.419], [6.789, 9.537, 15.416], [7.479, 2.485, 14.675], [1.87, 6.845, 15.79], [4.076, 4.377, 14.984], [7.154, 6.067, 20.172], [1.915, 6.761, 18.115]]}, "notes_on_the_results": {"known_limit": "Where our DFT code holds a lanthanide's 4f shell in the core, it uses pslibrary's PAW files with an added f projector. That projector was set by agreement with VASP, so a repeat in VASP isn't wholly independent. "}, "run_times": ["melt and quench of 2 cells with the learned potential PET-MAD, 64 runs (164 atoms): 2,231 to 6,120 s each on 4 vCPUs (AMD EPYC, Intel Xeon).", "r²SCAN relaxation in our DFT code, 128 runs (164 atoms): 119 to 1,340 s each on 16 vCPUs (AMD EPYC, Intel Xeon).", "HSE06 single point in our DFT code, 4 runs (164 atoms): 562 to 1,025 s each on 16 vCPUs (AMD EPYC, Intel Xeon)."]}